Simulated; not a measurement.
{"formula": "YMg14Fe", "space_group": "Amm2", "property": "orbital make-up of the electronic states", "method": {"name": "r²SCAN, with Löwdin's projections of the states", "program": "our DFT code", "known_error": "In our tests on 61 crystals, our DFT code and VASP agreed within 0.05 eV on a centre and 1 point on a share nine times in ten, but another choice of orbitals often changes a share by 10 to 60% of itself, and typically moves a centre by 0.1 eV, or by 0.3 for an early metal's d and 0.7 for a metal's p."}, "notes": ["Our DFT code projects the states on free atoms' orbitals, made orthogonal by Löwdin's method, and our own script averages over energy, so counts and shares are approximate.", "A shell's centre is the mean energy of the middle 80% of its filled states, over all its element's atoms, and its marks are the means around their 10% and 90% points. Its count includes its share of the bonds, so a formally empty shell has one too.", "Energies are from the Fermi level, and states are counted down to −12 eV, or −17 for Y 4d. A shell may have gaps between its marks, so its centre is a mean and needn't be a level. Weight in a distant band can pull a mark far out, and the centre too.", "Densities of states are of both spins, and are converged to about 5%, except beside narrow peaks and in dips. Those at the Fermi level are averaged over about 0.1 eV, so beside a steep edge they take in its tail.", "The d shell of Y is wide enough to take in part of the neighbours' states, so its weight in the filled states and at the Fermi level can be too high.", "The remaining notes are on the crystal's structure and ground state.", "r²SCAN puts the magnetic metals Cr, Fe and Co too low in energy beside many of their compounds, so one that has been made can seem unstable, most of all where that element is among its competing phases.", "r²SCAN can give a metal moments that are too large, or that the real one lacks, and can choose the wrong order."], "caution": "Some of these results are doubtful; see the notes after them.", "structure": {"cell": {"a": 10.236, "b": 6.235, "c": 11.308}, "sites": [["Y", "2a", 0, 0, 0], ["Mg", "2b", 0.5, 0, 0.0122], ["Mg", "2b", 0.5, 0, 0.5092], ["Mg", "4c", 0.2277, 0, 0.3577], ["Mg", "4c", 0.2593, 0, 0.8463], ["Mg", "4d", 0, 0.24, 0.7477], ["Mg", "4e", 0.5, 0.2453, 0.2609], ["Mg", "8f", 0.2494, 0.2466, 0.5978], ["Fe", "2a", 0, 0, 0.5192]], "relaxed_in": "r²SCAN", "starting_structure": "a calculated one from the Alexandria database"}, "values": {"filled_shells": {"Y 4d": {"electrons_per_atom": 3.0, "centre_eV": -1.3, "lower_mark_eV": -3.5, "upper_mark_eV": -0.2}, "Fe 3d": {"electrons_per_atom": 6.7, "centre_eV": -2.55, "lower_mark_eV": -3.6, "upper_mark_eV": -0.5}}, "states_at_the_fermi_level_per_eV_per_atom": 0.47, "mean_states_per_eV_per_atom_in_ranges_from_the_fermi_level": {"−1.5 to 0 eV": 0.51, "−0.3 to 0 eV": 0.47, "0 to 0.3 eV": 0.47, "0 to 1.5 eV": 0.5}, "shares_at_the_fermi_level_percent": {"Y 4d": 21, "Fe 3d": 11, "the rest": 67}, "states_at_the_fermi_level_per_eV_per_atom_of_its_element": {"Y 4d": 1.6, "Fe 3d": 0.85}}, "ground_state": {"method": "r²SCAN", "program": "our DFT code", "energy_above_hull_meV_per_atom": 95, "magnetic_order": "ferromagnetic", "kind_of_order_is_decided_in_this_method": false}, "notes_on_the_results": {"notes": ["Within 1.5 eV of the Fermi level the density of states, per eV and atom and averaged over about 0.1 eV, is highest (0.61) at −0.55 eV. Within 1.5 eV of the Fermi level it is lowest (0.42) at the lower end of that range.", "The rest of the states lies in shells that aren't named, such as most elements' outer s, or in no orbital, as between the atoms. At the Fermi level it is so large that the named shells are a poor description. Most metals' empty p shells aren't projected on, so their neighbours' counts and shares take in part of that weight.", "The remaining notes are on the crystal's structure and ground state.", "Learned potentials relaxed some other structures of this formula and put them higher, and DFT didn't calculate them, so one may still be lower.", "The magnetic order is undecided, since the lowest states are too close to rank with confidence."]}, "run_times": {"this_property": ["Our DFT code, r²SCAN single point with density of states (16 atoms, 196 k-points, 1,008-point k-mesh for the density of states, spin-polarised): 5.0 min on 16 vCPUs (Intel Xeon)."]}}